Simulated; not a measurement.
{"formula": "Rb3FeS3", "space_group": "P2_1/c", "property": "Bader charges", "method": {"name": "r²SCAN+rVV10, with Bader's analysis of the density", "program": "our DFT code", "known_error": "In our tests on over 100 crystals, our DFT code's and VASP's mean charges of an element differed by 0.01 e in the median, and by about 0.3 e at most, in perchlorates, where our DFT code's match a calculation with all the electrons."}, "notes": ["Sites are numbered by element in the order of the structure's list, and are given only where an element's atoms differ by 0.05 e or more.", "A Bader charge is not an oxidation state: in a salt it's usually smaller, and in an alloy it also counts how the atoms share the space.", "Our own script averages the atoms' charges, and gives any maximum of the density on a bond between two like atoms of a non-metal or metalloid to those atoms.", "The remaining notes are on the crystal's structure and ground state.", "Without a U, the gap in r²SCAN+rVV10 of a compound with moments on an open d shell can be several times too narrow.", "r²SCAN+rVV10 can choose the wrong magnetic order, or give one to a crystal that really has none."], "structure": {"cell": {"a": 7.924, "b": 12.754, "c": 10.262, "beta": 127.07}, "sites": [["Rb", "4e", 0.1121, 0.1349, 0.4853], ["Rb", "4e", 0.1441, 0.0758, 0.8886], ["Rb", "4e", 0.3725, 0.6874, 0.578], ["Fe", "4e", 0.4379, 0.0557, 0.3491], ["S", "4e", 0.1509, 0.1602, 0.196], ["S", "4e", 0.3603, 0.6096, 0.883], ["S", "4e", 0.3815, 0.5531, 0.2553]], "relaxed_in": "r²SCAN+rVV10", "starting_structure": "a calculated one from the Materials Project"}, "values": {"mean_charges_e": {"Rb": 0.8, "Fe": 1.17, "S": -1.19}, "charges_of_unlike_sites_e": {"S1": -1.24, "S2": -1.11, "S3": -1.23}, "mean_basin_volumes_Å3": {"Rb": 28.5, "Fe": 11.9, "S": 36.5}}, "ground_state": {"method": "r²SCAN+rVV10", "program": "our DFT code", "energy_above_hull_meV_per_atom": 0, "magnetic_order": "antiferromagnetic"}, "run_times": {"this_property": ["Our DFT code, r²SCAN+rVV10 single point with Bader charges (56 atoms, 36 k-points, spin-polarised): 3.1 min on 16 vCPUs (AMD EPYC)."]}}